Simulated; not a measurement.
{"series": "on several surfaces: Y(MeCp)₃ binds at X–H and loses MeCp as MeCpH", "what_changes": "the surface", "about": "These values are gathered from the members' own records, and the series may have further members that aren't given here. A pair of members is compared in the methods that have both. The methods disagree on it if two put it in opposite orders, each by more than any stated margin, and it's otherwise too close to tell if one is within that margin. Signs are counted likewise. A percentage is null where the mean size is within the margin. Agreement between methods doesn't show that they're right.", "quantities": [{"quantity": "the barrier from the lowest earlier minimum on the surface to the saddle, in eV", "methods_and_checks": ["Plane-wave PAW DFT on slabs in the DFT code, with no zero-point terms. A learned potential proposed the structures, r²SCAN+rVV10 converged them, and any other method is a single point on those. This sort of step missed our check against measurements. Against 4 measured apparent activation energies, of silanes with silica's OH and of water with Al–CH₃, with zero-point terms added, r²SCAN+rVV10 was off by 0.27 eV on average (31% of their mean size), and too low in 2. On the same structures the error was 0.26 eV (30%) in HSE06-D3(BJ), 0.28 eV (33%) in rev-vdW-DF2, 0.48 eV (56%) in RPBE. Of 5 differences over 0.3 eV between those cases, r²SCAN+rVV10 had the right sign in 3, and was off by 0.45 eV (55%) on average. One reference was measured in supercritical CO₂, and one is our slope through two measured rates. No barrier of a metal precursor, or on a nitride, was checked. As a rough test of energies, one molecule's ligand exchanges in r²SCAN+rVV10 released this share of a whole cycle's measured heat, which includes the film's condensation: 72% for Al₂O₃. RPBE has no dispersion term, so can put a state that dispersion binds, as it does a large adsorbed molecule, far too high. The methods' agreement is therefore also counted without it."], "members": [{"member": "hydroxylated bixbyite Y₂O₃(111), with 3.1 bridging OH per nm²", "note": "Its own record lists a doubt. Its path starts with a bond already parted, so its barrier may be only a later part's. Its largest rise ends at a product far above its lowest.", "r²SCAN+rVV10": 1.11, "HSE06-D3(BJ)": 1.14, "rev-vdW-DF2": 0.96, "RPBE": 0.97, "ωB97M-V": 1.4}, {"member": "α-cristobalite SiO₂(101) with 4.9 single silanols per nm²", "r²SCAN+rVV10": 0.57, "HSE06-D3(BJ)": 0.63, "rev-vdW-DF2": 0.51, "RPBE": 0.62, "ωB97M-V": 0.77}], "agreement": {"margin": 0.03, "all methods but RPBE": {"on_each_member's_sign": {"agree": 2, "disagree": 0}, "on_each_pair's_order": {"agree": 1, "disagree": 0}}, "all methods": {"on_each_member's_sign": {"agree": 2, "disagree": 0}, "on_each_pair's_order": {"agree": 1, "disagree": 0}}, "HSE06-D3(BJ) against r²SCAN+rVV10": {"on_each_member's_sign": {"agree": 2, "disagree": 0}, "on_each_pair's_order": {"agree": 1, "disagree": 0}, "mean_difference": 0.045, "mean_absolute_difference_as_percent_of_the_mean_size": 5.4, "mean_absolute_difference_in_changes_between_members_as_percent_of_their_mean_size": 5.6}, "rev-vdW-DF2 against r²SCAN+rVV10": {"on_each_member's_sign": {"agree": 2, "disagree": 0}, "on_each_pair's_order": {"agree": 1, "disagree": 0}, "mean_difference": -0.105, "mean_absolute_difference_as_percent_of_the_mean_size": 12.5, "mean_absolute_difference_in_changes_between_members_as_percent_of_their_mean_size": 16.7}, "ωB97M-V against r²SCAN+rVV10": {"on_each_member's_sign": {"agree": 2, "disagree": 0}, "on_each_pair's_order": {"agree": 1, "disagree": 0}, "mean_difference": 0.245, "mean_absolute_difference_as_percent_of_the_mean_size": 29.2, "mean_absolute_difference_in_changes_between_members_as_percent_of_their_mean_size": 16.7}, "RPBE against r²SCAN+rVV10": {"on_each_member's_sign": {"agree": 2, "disagree": 0}, "on_each_pair's_order": {"agree": 1, "disagree": 0}, "mean_difference": -0.045, "mean_absolute_difference_as_percent_of_the_mean_size": 11.3, "mean_absolute_difference_in_changes_between_members_as_percent_of_their_mean_size": 35.2}}}, {"quantity": "the largest rise on the whole way from the reactants to the products, any desorption included, in eV", "methods_and_checks": ["Plane-wave PAW DFT on slabs in the DFT code, with no zero-point terms. A learned potential proposed the structures, r²SCAN+rVV10 converged them, and any other method is a single point on those. This sort of step missed our check against measurements. Against 4 measured apparent activation energies, of silanes with silica's OH and of water with Al–CH₃, with zero-point terms added, r²SCAN+rVV10 was off by 0.27 eV on average (31% of their mean size), and too low in 2. On the same structures the error was 0.26 eV (30%) in HSE06-D3(BJ), 0.28 eV (33%) in rev-vdW-DF2, 0.48 eV (56%) in RPBE. Of 5 differences over 0.3 eV between those cases, r²SCAN+rVV10 had the right sign in 3, and was off by 0.45 eV (55%) on average. One reference was measured in supercritical CO₂, and one is our slope through two measured rates. No barrier of a metal precursor, or on a nitride, was checked. As a rough test of energies, one molecule's ligand exchanges in r²SCAN+rVV10 released this share of a whole cycle's measured heat, which includes the film's condensation: 72% for Al₂O₃. RPBE has no dispersion term, so can put a state that dispersion binds, as it does a large adsorbed molecule, far too high. The methods' agreement is therefore also counted without it."], "members": [{"member": "hydroxylated bixbyite Y₂O₃(111), with 3.1 bridging OH per nm²", "note": "Its own record lists a doubt. Its path starts with a bond already parted, so its barrier may be only a later part's. Its largest rise ends at a product far above its lowest.", "r²SCAN+rVV10": 1.49, "HSE06-D3(BJ)": 1.55, "rev-vdW-DF2": 1.19, "RPBE": 1.43, "ωB97M-V": 1.56}, {"member": "α-cristobalite SiO₂(101) with 4.9 single silanols per nm²", "r²SCAN+rVV10": 0.88, "HSE06-D3(BJ)": 0.85, "rev-vdW-DF2": 0.84, "RPBE": 0.81, "ωB97M-V": 0.88}], "agreement": {"margin": 0.03, "all methods but RPBE": {"on_each_member's_sign": {"agree": 2, "disagree": 0}, "on_each_pair's_order": {"agree": 1, "disagree": 0}}, "all methods": {"on_each_member's_sign": {"agree": 2, "disagree": 0}, "on_each_pair's_order": {"agree": 1, "disagree": 0}}, "HSE06-D3(BJ) against r²SCAN+rVV10": {"on_each_member's_sign": {"agree": 2, "disagree": 0}, "on_each_pair's_order": {"agree": 1, "disagree": 0}, "mean_difference": 0.015, "mean_absolute_difference_as_percent_of_the_mean_size": 3.8, "mean_absolute_difference_in_changes_between_members_as_percent_of_their_mean_size": 14.8}, "rev-vdW-DF2 against r²SCAN+rVV10": {"on_each_member's_sign": {"agree": 2, "disagree": 0}, "on_each_pair's_order": {"agree": 1, "disagree": 0}, "mean_difference": -0.17, "mean_absolute_difference_as_percent_of_the_mean_size": 14.3, "mean_absolute_difference_in_changes_between_members_as_percent_of_their_mean_size": 42.6}, "ωB97M-V against r²SCAN+rVV10": {"on_each_member's_sign": {"agree": 2, "disagree": 0}, "on_each_pair's_order": {"agree": 1, "disagree": 0}, "mean_difference": 0.035, "mean_absolute_difference_as_percent_of_the_mean_size": 3.0, "mean_absolute_difference_in_changes_between_members_as_percent_of_their_mean_size": 11.5}, "RPBE against r²SCAN+rVV10": {"on_each_member's_sign": {"agree": 2, "disagree": 0}, "on_each_pair's_order": {"agree": 1, "disagree": 0}, "mean_difference": -0.065, "mean_absolute_difference_as_percent_of_the_mean_size": 5.5, "mean_absolute_difference_in_changes_between_members_as_percent_of_their_mean_size": 1.6}}}, {"quantity": "the saddle's energy from the gas, in eV", "methods_and_checks": ["Plane-wave PAW DFT on slabs in the DFT code, with no zero-point terms. A learned potential proposed the structures, r²SCAN+rVV10 converged them, and any other method is a single point on those. This sort of step missed our check against measurements. Against 4 measured apparent activation energies, of silanes with silica's OH and of water with Al–CH₃, with zero-point terms added, r²SCAN+rVV10 was off by 0.27 eV on average (31% of their mean size), and too low in 2. On the same structures the error was 0.26 eV (30%) in HSE06-D3(BJ), 0.28 eV (33%) in rev-vdW-DF2, 0.48 eV (56%) in RPBE. Of 5 differences over 0.3 eV between those cases, r²SCAN+rVV10 had the right sign in 3, and was off by 0.45 eV (55%) on average. One reference was measured in supercritical CO₂, and one is our slope through two measured rates. No barrier of a metal precursor, or on a nitride, was checked. As a rough test of energies, one molecule's ligand exchanges in r²SCAN+rVV10 released this share of a whole cycle's measured heat, which includes the film's condensation: 72% for Al₂O₃. RPBE has no dispersion term, so can put a state that dispersion binds, as it does a large adsorbed molecule, far too high. The methods' agreement is therefore also counted without it."], "members": [{"member": "hydroxylated bixbyite Y₂O₃(111), with 3.1 bridging OH per nm²", "note": "Its own record lists a doubt. Its path starts with a bond already parted, so its barrier may be only a later part's. Its largest rise ends at a product far above its lowest.", "r²SCAN+rVV10": -0.52, "HSE06-D3(BJ)": -0.78, "rev-vdW-DF2": -0.34, "RPBE": 1.43, "ωB97M-V": -0.28}, {"member": "α-cristobalite SiO₂(101) with 4.9 single silanols per nm²", "r²SCAN+rVV10": -0.92, "HSE06-D3(BJ)": -0.87, "rev-vdW-DF2": -0.78, "RPBE": 0.81, "ωB97M-V": -0.78}], "agreement": {"margin": 0.03, "all methods but RPBE": {"on_each_member's_sign": {"agree": 2, "disagree": 0}, "on_each_pair's_order": {"agree": 1, "disagree": 0}}, "all methods": {"on_each_member's_sign": {"agree": 0, "disagree": 2}, "on_each_pair's_order": {"agree": 1, "disagree": 0}}, "HSE06-D3(BJ) against r²SCAN+rVV10": {"on_each_member's_sign": {"agree": 2, "disagree": 0}, "on_each_pair's_order": {"agree": 1, "disagree": 0}, "mean_difference": -0.105, "mean_absolute_difference_as_percent_of_the_mean_size": 21.5, "mean_absolute_difference_in_changes_between_members_as_percent_of_their_mean_size": 77.5}, "rev-vdW-DF2 against r²SCAN+rVV10": {"on_each_member's_sign": {"agree": 2, "disagree": 0}, "on_each_pair's_order": {"agree": 1, "disagree": 0}, "mean_difference": 0.16, "mean_absolute_difference_as_percent_of_the_mean_size": 22.2, "mean_absolute_difference_in_changes_between_members_as_percent_of_their_mean_size": 10.0}, "ωB97M-V against r²SCAN+rVV10": {"on_each_member's_sign": {"agree": 2, "disagree": 0}, "on_each_pair's_order": {"agree": 1, "disagree": 0}, "mean_difference": 0.19, "mean_absolute_difference_as_percent_of_the_mean_size": 26.4, "mean_absolute_difference_in_changes_between_members_as_percent_of_their_mean_size": 25.0}, "RPBE against r²SCAN+rVV10": {"on_each_member's_sign": {"agree": 0, "disagree": 2}, "on_each_pair's_order": {"agree": 1, "disagree": 0}, "mean_difference": 1.84, "mean_absolute_difference_as_percent_of_the_mean_size": 255.6, "mean_absolute_difference_in_changes_between_members_as_percent_of_their_mean_size": 55.0}}}, {"quantity": "the adsorption energy, in eV", "methods_and_checks": ["Plane-wave PAW DFT on slabs in the DFT code, with no zero-point terms. A learned potential proposed the structures, r²SCAN+rVV10 converged them, and any other method is a single point on those. This sort of step missed our check against measurements. Against 4 measured apparent activation energies, of silanes with silica's OH and of water with Al–CH₃, with zero-point terms added, r²SCAN+rVV10 was off by 0.27 eV on average (31% of their mean size), and too low in 2. On the same structures the error was 0.26 eV (30%) in HSE06-D3(BJ), 0.28 eV (33%) in rev-vdW-DF2, 0.48 eV (56%) in RPBE. Of 5 differences over 0.3 eV between those cases, r²SCAN+rVV10 had the right sign in 3, and was off by 0.45 eV (55%) on average. One reference was measured in supercritical CO₂, and one is our slope through two measured rates. No barrier of a metal precursor, or on a nitride, was checked. As a rough test of energies, one molecule's ligand exchanges in r²SCAN+rVV10 released this share of a whole cycle's measured heat, which includes the film's condensation: 72% for Al₂O₃. RPBE has no dispersion term, so can put a state that dispersion binds, as it does a large adsorbed molecule, far too high. The methods' agreement is therefore also counted without it."], "members": [{"member": "hydroxylated bixbyite Y₂O₃(111), with 3.1 bridging OH per nm²", "note": "Its own record lists a doubt. Its path starts with a bond already parted, so its barrier may be only a later part's. Its largest rise ends at a product far above its lowest.", "r²SCAN+rVV10": -1.63, "HSE06-D3(BJ)": -1.92, "rev-vdW-DF2": -1.3, "RPBE": 0.46, "ωB97M-V": -1.68}, {"member": "α-cristobalite SiO₂(101) with 4.9 single silanols per nm²", "r²SCAN+rVV10": -1.49, "HSE06-D3(BJ)": -1.5, "rev-vdW-DF2": -1.29, "RPBE": 0.19, "ωB97M-V": -1.55}], "agreement": {"margin": 0.03, "all methods but RPBE": {"on_each_member's_sign": {"agree": 2, "disagree": 0}, "on_each_pair's_order": {"agree": 0, "disagree": 0, "too_close_to_tell": 1}}, "all methods": {"on_each_member's_sign": {"agree": 0, "disagree": 2}, "on_each_pair's_order": {"agree": 0, "disagree": 1}}, "HSE06-D3(BJ) against r²SCAN+rVV10": {"on_each_member's_sign": {"agree": 2, "disagree": 0}, "on_each_pair's_order": {"agree": 1, "disagree": 0}, "mean_difference": -0.15, "mean_absolute_difference_as_percent_of_the_mean_size": 9.6, "mean_absolute_difference_in_changes_between_members_as_percent_of_their_mean_size": 200.0}, "rev-vdW-DF2 against r²SCAN+rVV10": {"on_each_member's_sign": {"agree": 2, "disagree": 0}, "on_each_pair's_order": {"agree": 0, "disagree": 0, "too_close_to_tell": 1}, "mean_difference": 0.265, "mean_absolute_difference_as_percent_of_the_mean_size": 17.0, "mean_absolute_difference_in_changes_between_members_as_percent_of_their_mean_size": 92.9}, "ωB97M-V against r²SCAN+rVV10": {"on_each_member's_sign": {"agree": 2, "disagree": 0}, "on_each_pair's_order": {"agree": 1, "disagree": 0}, "mean_difference": -0.055, "mean_absolute_difference_as_percent_of_the_mean_size": 3.5, "mean_absolute_difference_in_changes_between_members_as_percent_of_their_mean_size": 7.1}, "RPBE against r²SCAN+rVV10": {"on_each_member's_sign": {"agree": 0, "disagree": 2}, "on_each_pair's_order": {"agree": 0, "disagree": 1}, "mean_difference": 1.88, "mean_absolute_difference_as_percent_of_the_mean_size": 120.8, "mean_absolute_difference_in_changes_between_members_as_percent_of_their_mean_size": 292.9}}}, {"quantity": "the reaction energy, in eV", "methods_and_checks": ["Plane-wave PAW DFT on slabs in the DFT code, with no zero-point terms. A learned potential proposed the structures, r²SCAN+rVV10 converged them, and any other method is a single point on those. This sort of step missed our check against measurements. Against 4 measured apparent activation energies, of silanes with silica's OH and of water with Al–CH₃, with zero-point terms added, r²SCAN+rVV10 was off by 0.27 eV on average (31% of their mean size), and too low in 2. On the same structures the error was 0.26 eV (30%) in HSE06-D3(BJ), 0.28 eV (33%) in rev-vdW-DF2, 0.48 eV (56%) in RPBE. Of 5 differences over 0.3 eV between those cases, r²SCAN+rVV10 had the right sign in 3, and was off by 0.45 eV (55%) on average. One reference was measured in supercritical CO₂, and one is our slope through two measured rates. No barrier of a metal precursor, or on a nitride, was checked. As a rough test of energies, one molecule's ligand exchanges in r²SCAN+rVV10 released this share of a whole cycle's measured heat, which includes the film's condensation: 72% for Al₂O₃. RPBE has no dispersion term, so can put a state that dispersion binds, as it does a large adsorbed molecule, far too high. The methods' agreement is therefore also counted without it."], "members": [{"member": "hydroxylated bixbyite Y₂O₃(111), with 3.1 bridging OH per nm²", "note": "Its own record lists a doubt. Its path starts with a bond already parted, so its barrier may be only a later part's. Its largest rise ends at a product far above its lowest.", "r²SCAN+rVV10": -0.99, "HSE06-D3(BJ)": -1.3, "rev-vdW-DF2": -0.87, "RPBE": -0.04, "ωB97M-V": -0.98}, {"member": "α-cristobalite SiO₂(101) with 4.9 single silanols per nm²", "r²SCAN+rVV10": -1.14, "HSE06-D3(BJ)": -1.16, "rev-vdW-DF2": -1.07, "RPBE": -0.36, "ωB97M-V": -1.22}], "agreement": {"margin": 0.03, "all methods but RPBE": {"on_each_member's_sign": {"agree": 2, "disagree": 0}, "on_each_pair's_order": {"agree": 0, "disagree": 1}}, "all methods": {"on_each_member's_sign": {"agree": 2, "disagree": 0}, "on_each_pair's_order": {"agree": 0, "disagree": 1}}, "HSE06-D3(BJ) against r²SCAN+rVV10": {"on_each_member's_sign": {"agree": 2, "disagree": 0}, "on_each_pair's_order": {"agree": 0, "disagree": 1}, "mean_difference": -0.165, "mean_absolute_difference_as_percent_of_the_mean_size": 15.5, "mean_absolute_difference_in_changes_between_members_as_percent_of_their_mean_size": 193.3}, "rev-vdW-DF2 against r²SCAN+rVV10": {"on_each_member's_sign": {"agree": 2, "disagree": 0}, "on_each_pair's_order": {"agree": 1, "disagree": 0}, "mean_difference": 0.095, "mean_absolute_difference_as_percent_of_the_mean_size": 8.9, "mean_absolute_difference_in_changes_between_members_as_percent_of_their_mean_size": 33.3}, "ωB97M-V against r²SCAN+rVV10": {"on_each_member's_sign": {"agree": 2, "disagree": 0}, "on_each_pair's_order": {"agree": 1, "disagree": 0}, "mean_difference": -0.035, "mean_absolute_difference_as_percent_of_the_mean_size": 4.2, "mean_absolute_difference_in_changes_between_members_as_percent_of_their_mean_size": 60.0}, "RPBE against r²SCAN+rVV10": {"on_each_member's_sign": {"agree": 2, "disagree": 0}, "on_each_pair's_order": {"agree": 1, "disagree": 0}, "mean_difference": 0.865, "mean_absolute_difference_as_percent_of_the_mean_size": 81.2, "mean_absolute_difference_in_changes_between_members_as_percent_of_their_mean_size": 113.3}}}]}